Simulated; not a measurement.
{"formula": "Zn2CoTeO6", "space_group": "C2/c", "property": "orbital make-up of the electronic states", "method": {"name": "r²SCAN+U (U = 2.3 eV on Co), with Löwdin's projections of the states", "program": "our DFT code", "known_error": "In our tests on eleven compounds of Cr to Ni, VASP's U, which acts on other orbitals than our DFT code's, gave the d states 1 to 9 points more of the valence edge, in one made the lowest empty state another band's, and moved the d states' centre up by up to 0.4 eV and the anion's p down by up to 0.6 in the five where those were compared, while another choice of orbitals often changes a share by 10 to 60% of itself."}, "notes": ["Our DFT code projects the states on free atoms' orbitals, made orthogonal by Löwdin's method, and our own script averages over energy, so counts and shares are approximate.", "A shell's centre is the mean energy of the middle 80% of its filled states, over all its element's atoms, and its marks are the means around their 10% and 90% points. Its count includes its share of the bonds, so a formally empty shell has one too.", "What a shell has below the lowest energy that is counted, as in the 2s bands of N, O and F, is left out, so its count can be short.", "In our tests against measurement (in arXiv:1505.05245 and arXiv:2007.11150), r²SCAN put the d states of Zn and Cd 1.6 to 3.2 eV too high.", "Energies are from the valence-band top, and states are counted down to −12 eV, or −17 for Zn 3d and Te 5s. A shell may have gaps between its marks, so its centre is a mean and needn't be a level. Weight in a distant band can pull a mark far out, and the centre too.", "The U lowers the filled states of the shell that it acts on and raises the empty ones, so these figures depend on its size.", "The shares of the highest filled and the lowest empty state are means over any states that are degenerate with them. Those within 0.3 eV can differ, since a flatter band nearby can outweigh that state.", "These states are calculated without spin–orbit coupling, which would split Te 5p.", "The remaining notes are on the crystal's structure and ground state.", "In our tests on oxides, the gap in r²SCAN with a U missed measured ones by 0.5 eV on average, and was about as often too wide as too narrow.", "r²SCAN+U can choose the wrong magnetic order, or give one to a crystal that really has none."], "caution": "Some of these results are doubtful; see the notes after them.", "structure": {"cell": {"a": 9.621, "b": 9.029, "c": 5.34, "beta": 97.7}, "sites": [["Zn", "8f", 0.1852, 0.0965, 0.301], ["Co", "4e", 0, 0.413, 0.25], ["Te", "4e", 0, 0.7626, 0.25], ["O", "8f", 0.1041, 0.251, 0.0804], ["O", "8f", 0.1093, 0.4014, 0.6266], ["O", "8f", 0.1265, 0.0939, 0.6408]], "relaxed_in": "r²SCAN+U (U = 2.3 eV on Co)", "starting_structure": "a calculated one from the Alexandria database"}, "values": {"filled_shells": {"Zn 3d": {"electrons_per_atom": 9.9, "centre_eV": -4.97, "lower_mark_eV": -6.2, "upper_mark_eV": -2.7}, "Co 3d": {"electrons_per_atom": 7.2, "centre_eV": -2.41, "lower_mark_eV": -5.1, "upper_mark_eV": -0.3}, "Te 5s": {"electrons_per_atom": 0.7, "centre_eV": -10.5, "lower_mark_eV": -10.7, "upper_mark_eV": -7.5}, "Te 5p": {"electrons_per_atom": 1.2, "centre_eV": -6.37, "lower_mark_eV": -7.2, "upper_mark_eV": -3.4}, "O 2p": {"electrons_per_atom": 5.2, "centre_eV": -3.52, "lower_mark_eV": -6.8, "upper_mark_eV": -1.2}}, "shares_within_0.3_eV_of_the_valence_band_top_percent": {"Co 3d": 59, "O 2p": 37, "Zn 3d": 2, "the rest": 2}, "shares_within_0.3_eV_of_the_conduction_band_bottom_percent": {"O 2p": 21, "Te 5s": 17, "Co 3d": 2, "the rest": 60}, "shares_of_the_highest_filled_state_percent": {"Co 3d": 71, "O 2p": 27, "Zn 3d": 1, "Te 5p": 1, "the rest": 1}, "shares_of_the_lowest_empty_state_percent": {"Te 5s": 17, "O 2p": 16, "Co 3d": 2, "the rest": 65}}, "ground_state": {"method": "r²SCAN+U", "program": "our DFT code", "energy_above_hull_meV_per_atom": 0, "magnetic_order": "antiferromagnetic", "kind_of_order_is_decided_in_this_method": false}, "notes_on_the_results": {"notes": ["The rest of the states lies in shells that aren't named, such as most elements' outer s, or in no orbital, as between the atoms. At the conduction-band bottom it is so large that the named shells are a poor description. Most metals' empty p shells aren't projected on, so their neighbours' counts and shares take in part of that weight.", "The remaining notes are on the crystal's structure and ground state.", "The magnetic order is undecided, since the lowest states are too close to rank with confidence.", "The electrons with a U may settle in several states, and this is the lowest that a search found in this cell."]}, "run_times": {"this_property": ["Our DFT code, r²SCAN+U single point with density of states (40 atoms, 45 k-points, 396-point k-mesh for the density of states, spin-polarised): 2.9 min on 16 vCPUs (AMD EPYC)."]}}